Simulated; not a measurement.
{"formula": "NaSmSe2", "space_group": "R-3m", "property": "point defect", "of": {"defect": "Sm vacancy"}, "method": {"name": "HSE06 supercell at one k-point, with the atoms held where r²SCAN+rVV10 left them after a search in PBEsol, and corrected for its size", "program": "VASP 6.6.1, with our DFT code for the band gap and the permittivities, and pydefect 0.10.1 for the correction", "known_error": "This sort of defect wasn't checked systematically, but donors' levels deeper than 0.1 eV were 0.3 eV from measured ones on average, and anion vacancies' 0.5 eV; it binds localised holes less deeply than our study in r²SCAN, by up to 2 eV in the widest gaps."}, "notes": ["Charges from +3 to −3 were calculated, in a supercell of 48 atoms whose images lie 11.1 Å apart. There, at one mean-value k-point, away from Γ, VASP relaxed 33 defect structures with PBEsol, and then, with r²SCAN+rVV10, the best at each charge that the defect held. A relaxation stops, often at its first step in the second functional, once it is predicted to gain under 4 meV more in the first or 8 meV in the second, and that gain is counted. One that runs out of steps may have up to 50 meV left. The size correction (after Kumagai and Oba) uses a static permittivity of 9.2 to 16.2 by axis.", "At a charge of −1 or above, the vacancy's holes can bond the anions around it in many ways. So further starting structures brought those anions together, or moved one towards the empty site. The most promising new structures, if any, were also relaxed in r²SCAN+rVV10, and count where it finds them clearly lower. A still lower one isn't ruled out.", "The remaining notes are on the crystal's structure and ground state.", "Sm is calculated as trivalent, with its 4f electrons held in the core, so their moment and levels are left out. Its PAW file is pslibrary's, regenerated with an added f projector that was set by agreement with VASP.", "Sm's empty 4f level may really lie below the conduction band, and narrow the gap.", "The gap in r²SCAN+rVV10 is usually too narrow, unless a real 4f level lies inside it."], "caution": "Some of these results are doubtful; see the notes after them.", "values": {"host_band_gap_eV": 2.54, "stable_charges": [3, 1, -1, -3], "further_charges_may_be_stable": true, "transition_levels": [{"charges": "+3/+1", "above_valence_band_eV": 0.4, "below_conduction_band_eV": 2.14}, {"charges": "+1/-1", "above_valence_band_eV": 0.93, "below_conduction_band_eV": 1.61}, {"charges": "-1/-3", "above_valence_band_eV": 1.09, "below_conduction_band_eV": 1.45}]}, "structure": {"cell": {"a": 4.191, "c": 20.617}, "sites": [["Na", "3a", 0, 0, 0], ["Sm", "3b", 0, 0, 0.5], ["Se", "6c", 0, 0, 0.2458]], "relaxed_in": "r²SCAN+rVV10", "starting_structure": "a calculated one from the Materials Project"}, "ground_state": {"method": "r²SCAN+rVV10", "program": "our DFT code", "energy_above_hull_meV_per_atom": 0, "magnetic_order_without_4f_moments": "none"}, "notes_on_the_results": {"notes": ["VASP then ran HSE06 on seven of the defect's structures and on the perfect cell, with the atoms held. Those are the states that were stable in r²SCAN or might become so, and the hybrid hasn't tested any other charge. The valence-band top is the perfect cell's highest level, moved by r²SCAN's step from its k-point to the true top, and the gap of 2.5 eV is HSE06's by our DFT code. The 4f electrons of Sm are held in the core, so any band edge, level or trapping that they would bring is left out.", "As the Fermi level rises through the gap, the defect's charge goes from +3 to +1, then −1, then −3. (+3/+1) lies 0.40 eV above the valence-band top and 2.14 eV below the conduction-band bottom. It takes more than one electron at once, but there the charge +2 lies 0.06 eV higher, so near that a negative U isn't shown. (+1/−1) lies 0.93 eV above the valence-band top and 1.61 eV below the conduction-band bottom. It takes more than one electron at once (negative U), and there the charge 0 lies 0.33 eV higher. (−1/−3) lies 1.09 eV above the valence-band top and 1.45 eV below the conduction-band bottom. It takes more than one electron at once (negative U), and there the charge −2 lies 0.33 eV higher.", "Counting from the valence-band top, the study from r²SCAN+rVV10's energies, in the same gap, has (+3/+1) at 0.32 eV; (+1/−2) at 0.87 eV; (−2/−3) at 1.14 eV. That study's energy at a charge of −2 isn't plain r²SCAN's, whose self-interaction tends to spread a carrier. The trapped hole's energy is taken from its orbital, as calculated in the same structure without that carrier.", "At a charge of −3, its 6 nearest Se (at first 2.92 Å away) move about 0.15 Å outwards. At a charge of −1, its 6 nearest Se (at first 2.92 Å away) move by up to 0.2 Å outwards and 0.8 Å inwards, and two Se have formed a bond of 2.42 Å. At a charge of +1, one Se atom nearby moves 2.5 Å, into the empty site, and then has 4 Se at 2.59 to 2.89 Å. At a charge of +3, one Se atom nearby moves 3.3 Å, into the empty site, and then has 5 Se at 2.40 to 2.76 Å.", "With self-interaction taken out, the study in r²SCAN traps a hole 1.14 eV from the valence-band top, at a charge of −2. Methods can differ by half an eV or more on such a carrier, even on one structure.", "At a charge of +1 and +3 it has in effect become Se on Sm's site beside a vacancy of Se. No barrier to that change was calculated, so a plain vacancy may persist, with other levels. Only the nearest neighbours are listed, so longer bonds may be left out.", "The study in r²SCAN has these doubts, which the hybrid hasn't tested. With the Fermi level at the conduction-band bottom, Na on Sm's site and a distant vacancy of Na together cost 0.9 eV less, so there this vacancy may turn into such a pair.", "HSE06 often makes so wide a gap too narrow, by a few tenths of an eV or, in the widest, by over 2 eV, so levels may lie further from one edge or both than is given, and one just inside the true gap may be missed.", "The remaining notes are on the crystal's structure and ground state.", "An estimate puts this formula's other structure higher. It rests on a stored DFT result in VASP's r²SCAN+rVV10, shifted by a fit to the scale of our DFT code's r²SCAN+rVV10. Only the shift depends on a structure that a learned potential relaxed."]}, "run_times": {"this_property": ["Our DFT code, r²SCAN single point, 2 runs (4 atoms): 6 s (108 k-points) and 8 s (392 k-points) on 4 vCPUs (AMD EPYC).", "Our DFT code, r²SCAN single point with band energies, 3 runs (4 atoms): from 5 s (196 k-points, bands at 4 k-points) to 9 s (108 k-points, bands at 68 k-points) on 4 vCPUs (AMD EPYC), summing to 20 s.", "Our DFT code, HSE06 single point with band energies (4 atoms, 108 k-points, bands at 1 k-point): 18 s on 16 vCPUs (AMD EPYC).", "Our DFT code, r²SCAN DFPT Γ-point phonons, permittivity and Born charges with their ground state (4 atoms, 196 k-points, 256-point k-mesh for the field's response in a reduced basis, 1,944-point k-mesh for the sum of the electric susceptibility): 4.8 min on 4 vCPUs (AMD EPYC).", "pydefect, finite-size charge corrections, 52 runs: 2 to 5 s each on 4 vCPUs, summing to 2.6 min.", "Its runs, timed or not, include those on the perfect crystal, and the semilocal search for the defect's structures."]}}